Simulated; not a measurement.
{"material": "amorphous SiO₂/largely crystalline HfO₂ with an oxide layer of 75% Tc and 25% Ge", "family": "dipole layers between amorphous silica and largely crystalline hafnia", "design": {"dopant": "Ge", "codopant": "Tc", "share": 75}, "added_cations_1e14_per_cm2": {"Ge": 1.81, "Tc": 5.44}, "method": "Learned potentials made this structure. NEP89 quenched the two films, and PET-MAD relaxed them, and then, with every mass set to 25 u, melted the middle of the stack at 5000 K, held it at 3200 K for 4.5 ps, cooled it to 1400 K in 9 ps and then to 100 K, and relaxed it. r²SCAN at 500 eV (PAW, Γ point, dipole correction) then relaxed it for up to 12 steps, towards 0.12 eV/Å. Atoms tagged 0 stayed where the potentials put them, and those tagged 2 moved as one body. The undoped stacks' and crystalline oxides' values were calculated beforehand in the DFT code, with the same PAW files. A threshold shift is the vacuum step of a blank, which is the same stack with a layer of HfO₂, less this stack's. In trials with Tc alone, no chain of bonds joined the silica to the hafnia in 8 of 11 cells. The shift of such a cell is that of two separate faces with the oxide between them, and not of a bonded gate stack.", "check_against_measurements": "This method missed its check: for six elements, differences between mean shifts were 0.32 V off, where 0.25 was allowed and predicting no change gives 0.44. That supports a large change's direction, and not its size. The other quantities are unchecked. No measured shift was compared for Ge. No measured shift was compared for Tc.", "limits": "There is no silicon channel, gate metal or fixed charge, and the layer was put at the interface by hand. The potentials have no explicit long-range electrostatics. PET-MAD's energies favour large dipoles more than r²SCAN's do, so it probably exaggerates differences between layers. The slab's free faces can set its gap. The melt's height is fixed by an assumed volume for each oxide, which the added thickness mostly repeats.", "note": "This is one small glass. Its step scatters from glass to glass by 0.6 to 1.2 V, depending on the layer, so only the mean of many is a prediction. A state's shares are as the DFT code divides it among the atoms, and another division would give other shares.", "zero_of_the_shifts": "The blank only adds HfO₂ to HfO₂, which should shift nothing, yet its vacuum step lies 0.26 ± 0.05 V from that of the stack with no layer, for an unknown cause. So the zero of these shifts is unsure by about that much, and those from the blank were mostly more negative than the measured ones.", "r2SCAN": {"vacuum_step_hafnia_less_silica_eV": -0.938, "slab_gap_eV": 1.219, "highest_filled_state_shares": {"Si": 0.0, "O": 0.96, "Hf": 0.04, "Tc": 0.0, "Ge": 0.0}, "lowest_empty_state_shares": {"Si": 0.01, "O": 0.44, "Hf": 0.02, "Tc": 0.53, "Ge": 0.0}, "threshold_shift_V": 0.317, "largest_force_left_eV_per_angstrom": 0.58, "dopants": {"Ge": {"effective_coordination_number": 4.4, "oxygen_bond_angstrom": 1.815, "share_of_its_oxygens_on_Si": 0.0, "share_of_its_oxygens_on_Hf": 1.0}, "Tc": {"effective_coordination_number": 4.0, "oxygen_bond_angstrom": 1.724, "share_of_its_oxygens_on_Si": 0.12, "share_of_its_oxygens_on_Hf": 0.36}}, "Si_O_Si_bridges": 46, "oxygens_on_one_Si": 4, "O_O_bonds": 0}, "structure_from_the_learned_potentials": {"cell_angstrom": [10.5, 10.5, 32.0], "elements": "Si O O Si Si O O O O Si O O O Si O Si O Si O O O O Si O Si Si Si Si O O Si O O O Si Si Si Si O O O O Si O O O Si O O O O O O O O Si O O O O O O O O O Si O Si O Si O Si O O O Hf O O Hf O Hf Hf Hf O O Hf Hf O Hf O O O Hf O Hf O O O O O Hf Hf O O Hf O Hf O O O O O O Hf Hf O O Hf O O O O O Hf O Hf O O O Hf O Hf O O O Hf Hf O O Hf O O O O O Tc O O O O O O O O Tc O O O O O O Tc Tc Tc O O Tc Ge O O O Ge O O O O O", "tags": "011110101110101011011100011100110011010010000101001111111101111000100001212211212121211222211211112122212211112111122122121122222212211212112121111111111111111111111111111111111", "positions_angstrom": [[6.169, 8.598, 8.613], [0.621, 0.17, 11.642], [9.857, 3.249, 9.617], [9.821, 10.051, 10.966], [8.27, 3.575, 13.18], [3.147, 6.063, 6.854], [2.818, 5.393, 11.185], [7.966, 6.501, 6.11], [5.422, 8.116, 9.972], [8.127, 7.954, 12.224], [9.188, 6.766, 15.87], [3.481, 0.656, 8.274], [7.408, 4.748, 13.886], [1.668, 5.991, 7.544], [6.54, 8.203, 12.378], [1.436, 3.488, 6.245], [2.159, 9.558, 13.354], [1.779, 0.505, 12.704], [7.749, 8.847, 8.804], [1.477, 4.315, 14.082], [5.03, 1.217, 10.288], [1.546, 7.658, 11.507], [9.06, 3.06, 6.59], [9.16, 4.525, 7.235], [2.323, 1.757, 8.461], [10.111, 4.057, 10.964], [4.175, 4.956, 11.963], [1.628, 6.315, 10.592], [2.502, 4.258, 5.232], [5.231, 5.897, 5.454], [8.882, 7.909, 9.462], [8.688, 4.139, 11.734], [0.892, 1.212, 8.983], [1.892, 6.64, 9.024], [5.328, 7.597, 11.502], [0.65, 3.065, 13.512], [6.396, 6.218, 6.598], [2.473, 8.064, 12.792], [6.425, 4.864, 7.535], [9.197, 1.808, 7.624], [8.649, 7.003, 13.41], [5.918, 7.503, 7.453], [6.14, 3.351, 6.958], [2.119, 2.193, 6.909], [5.834, 2.175, 8.028], [2.92, 2.71, 9.655], [3.899, 4.96, 5.881], [3.989, 8.075, 12.251], [10.445, 3.09, 5.65], [4.702, 3.563, 6.209], [2.223, 6.94, 13.945], [2.992, 1.223, 11.919], [0.23, 5.513, 10.698], [0.632, 3.205, 11.894], [5.357, 5.963, 11.514], [3.839, 2.142, 10.902], [4.511, 3.42, 11.62], [9.085, 0.758, 10.149], [7.493, 2.953, 6.075], [3.957, 5.046, 13.57], [8.337, 7.198, 10.807], [10.117, 8.882, 9.863], [9.607, 3.199, 14.033], [9.209, 6.753, 8.442], [0.376, 6.528, 6.623], [5.028, 0.92, 8.692], [7.521, 10.479, 14.884], [9.854, 1.72, 9.106], [5.696, 10.062, 8.192], [9.309, 6.097, 6.993], [1.32, 4.409, 7.604], [2.623, 5.42, 14.409], [7.362, 10.198, 24.951], [3.384, 3.288, 20.951], [2.108, 2.462, 26.716], [5.613, 3.834, 25.241], [2.089, 6.4, 23.007], [4.197, 0.545, 21.769], [3.864, 6.417, 26.344], [3.173, 6.726, 18.714], [2.112, 3.832, 25.243], [2.209, 10.065, 21.222], [9.112, 9.084, 25.244], [1.474, 0.048, 16.667], [5.615, 5.272, 26.767], [5.684, 9.691, 21.093], [8.883, 10.046, 21.514], [7.361, 7.672, 24.759], [0.364, 6.419, 26.344], [0.359, 7.671, 24.759], [9.112, 7.713, 26.717], [7.394, 8.386, 21.132], [2.104, 4.992, 21.601], [5.614, 0.022, 26.766], [3.864, 7.481, 22.678], [5.216, 6.812, 16.96], [7.144, 0.453, 21.393], [9.248, 6.376, 22.801], [2.109, 7.712, 26.719], [9.807, 1.102, 22.162], [2.111, 9.083, 25.245], [7.364, 6.418, 26.343], [3.857, 7.671, 24.76], [9.578, 3.617, 22.988], [0.362, 1.169, 26.341], [0.362, 10.196, 24.953], [0.4, 7.604, 22.638], [5.574, 8.829, 23.023], [0.382, 9.08, 21.238], [2.156, 8.927, 23.096], [0.358, 2.42, 24.757], [7.41, 5.402, 21.517], [9.442, 9.244, 16.737], [1.679, 5.702, 17.517], [7.378, 7.213, 22.714], [9.112, 0.022, 26.767], [3.856, 2.42, 24.758], [5.536, 4.752, 21.441], [0.364, 4.948, 24.954], [2.113, 0.021, 26.768], [2.055, 3.64, 23.159], [5.61, 2.464, 26.712], [9.074, 8.861, 23.138], [8.874, 5.436, 17.759], [2.115, 5.27, 26.768], [3.863, 1.17, 26.342], [9.109, 2.464, 26.713], [3.862, 4.947, 24.953], [5.61, 7.713, 26.715], [9.112, 3.834, 25.241], [1.847, 1.225, 22.571], [7.363, 1.17, 26.34], [3.862, 10.196, 24.954], [0.668, 3.326, 21.048], [5.277, 0.251, 13.338], [5.612, 9.084, 25.242], [3.712, 2.188, 22.694], [7.358, 2.423, 24.756], [0.034, 4.8, 17.008], [9.347, 4.833, 21.382], [9.113, 5.272, 26.767], [0.483, 6.062, 21.058], [7.363, 4.949, 24.951], [3.702, 8.678, 21.063], [2.819, 5.325, 16.004], [6.448, 1.081, 14.204], [1.621, 7.711, 16.745], [4.654, 2.786, 18.032], [5.564, 6.284, 22.884], [8.905, 4.544, 19.446], [1.253, 1.586, 13.816], [1.98, 1.1, 19.725], [10.291, 7.107, 18.474], [3.831, 5.898, 21.204], [7.811, 6.219, 14.97], [5.268, 3.519, 22.973], [5.412, 0.43, 19.284], [3.904, 9.359, 17.058], [8.866, 9.406, 12.116], [6.578, 7.314, 15.036], [7.446, 5.064, 16.393], [4.911, 6.865, 18.59], [5.903, 2.062, 18.898], [2.251, 9.244, 17.376], [2.004, 4.255, 18.95], [7.3, 2.039, 17.958], [9.165, 8.453, 18.171], [1.981, 2.777, 19.87], [5.701, 1.95, 15.431], [9.041, 9.699, 19.363], [7.331, 2.256, 13.065], [0.383, 2.334, 22.782], [7.752, 7.444, 18.061], [1.961, 9.235, 19.084], [5.707, 5.494, 19.3], [6.194, 3.035, 20.329], [5.501, 8.329, 19.273]]}, "structure_after_r2SCAN": {"cell_angstrom": [10.5, 10.5, 32.0], "elements": "Si O O Si Si O O O O Si O O O Si O Si O Si O O O O Si O Si Si Si Si O O Si O O O Si Si Si Si O O O O Si O O O Si O O O O O O O O Si O O O O O O O O O Si O Si O Si O Si O O O Hf O O Hf O Hf Hf Hf O O Hf Hf O Hf O O O Hf O Hf O O O O O Hf Hf O O Hf O Hf O O O O O O Hf Hf O O Hf O O O O O Hf O Hf O O O Hf O Hf O O O Hf Hf O O Hf O O O O O Tc O O O O O O O O Tc O O O O O O Tc Tc Tc O O Tc Ge O O O Ge O O O O O", "tags": "011110101110101011011100011100110011010010000101001111111101111000100001212211212121211222211211112122212211112111122122121122222212211212112121111111111111111111111111111111111", "positions_angstrom": [[6.169, 8.598, 8.613], [0.568, 0.226, 11.678], [9.81, 3.193, 9.795], [9.806, 10.068, 10.962], [8.494, 3.773, 13.586], [3.147, 6.063, 6.854], [2.818, 5.403, 11.193], [7.966, 6.501, 6.11], [5.437, 8.123, 9.976], [8.13, 7.998, 12.235], [9.132, 7.904, 15.928], [3.481, 0.656, 8.274], [7.939, 4.992, 14.489], [1.668, 5.991, 7.544], [6.536, 8.16, 12.399], [1.436, 3.488, 6.245], [2.174, 9.545, 13.297], [1.802, 0.498, 12.678], [7.749, 8.847, 8.804], [1.684, 4.292, 14.287], [5.052, 1.239, 10.279], [1.53, 7.658, 11.476], [9.06, 3.06, 6.59], [9.16, 4.525, 7.235], [2.323, 1.757, 8.461], [10.126, 4.051, 11.117], [4.184, 4.964, 11.947], [1.615, 6.299, 10.588], [2.502, 4.258, 5.232], [5.231, 5.897, 5.454], [8.884, 7.908, 9.472], [8.797, 4.219, 12.055], [0.892, 1.212, 8.983], [1.892, 6.64, 9.024], [5.342, 7.565, 11.489], [0.841, 3.081, 13.641], [6.396, 6.218, 6.598], [2.47, 8.051, 12.75], [6.425, 4.864, 7.535], [9.197, 1.808, 7.624], [8.743, 7.191, 13.488], [5.918, 7.503, 7.453], [6.14, 3.351, 6.958], [2.119, 2.193, 6.909], [5.834, 2.175, 8.028], [2.931, 2.722, 9.636], [3.899, 4.96, 5.881], [3.989, 8.025, 12.218], [10.445, 3.09, 5.65], [4.702, 3.563, 6.209], [2.198, 6.94, 13.903], [3.002, 1.147, 11.824], [0.225, 5.488, 10.702], [0.741, 3.299, 12.03], [5.381, 5.932, 11.445], [3.842, 2.139, 10.886], [4.467, 3.408, 11.653], [9.064, 0.722, 10.092], [7.493, 2.953, 6.075], [4.046, 5.126, 13.556], [8.358, 7.206, 10.837], [10.12, 8.876, 9.885], [9.836, 3.158, 14.247], [9.209, 6.753, 8.442], [0.376, 6.528, 6.623], [5.028, 0.92, 8.692], [7.501, 10.773, 15.279], [9.854, 1.72, 9.106], [5.696, 10.062, 8.192], [9.309, 6.097, 6.993], [1.32, 4.409, 7.604], [2.751, 5.504, 14.452], [7.704, 11.58, 25.444], [3.679, 4.618, 21.402], [2.451, 3.844, 27.21], [5.955, 5.215, 25.734], [2.446, 7.764, 23.51], [4.563, 1.901, 22.33], [4.206, 7.799, 26.837], [3.629, 7.629, 18.917], [2.454, 5.214, 25.737], [2.546, 11.44, 21.826], [9.454, 10.466, 25.737], [2.183, 0.804, 16.415], [5.957, 6.654, 27.261], [6.024, 11.054, 21.572], [9.235, 11.421, 21.965], [7.703, 9.054, 25.253], [0.706, 7.801, 26.837], [0.702, 9.053, 25.253], [9.454, 9.095, 27.21], [7.729, 9.75, 21.597], [2.456, 6.348, 22.12], [5.956, 1.404, 27.26], [4.215, 8.844, 23.162], [5.918, 7.942, 17.398], [7.485, 1.813, 21.871], [9.603, 7.748, 23.268], [2.451, 9.094, 27.212], [10.166, 2.469, 22.639], [2.454, 10.465, 25.738], [7.706, 7.8, 26.836], [4.199, 9.053, 25.254], [9.945, 5.013, 23.442], [0.704, 2.551, 26.835], [0.704, 11.578, 25.447], [0.746, 8.965, 23.124], [5.916, 10.192, 23.499], [0.754, 10.422, 21.693], [2.492, 10.288, 23.614], [0.7, 3.802, 25.251], [7.771, 6.773, 22.012], [9.959, 10.71, 17.153], [2.313, 6.5, 17.589], [7.726, 8.596, 23.201], [9.454, 1.404, 27.26], [4.198, 3.802, 25.251], [5.906, 6.132, 21.932], [0.706, 6.33, 25.447], [2.455, 1.403, 27.261], [2.389, 5.002, 23.65], [5.952, 3.845, 27.206], [9.422, 10.241, 23.603], [9.258, 6.897, 18.101], [2.457, 6.652, 27.262], [4.205, 2.551, 26.835], [9.452, 3.845, 27.206], [4.205, 6.329, 25.447], [5.952, 9.095, 27.208], [9.455, 5.216, 25.735], [2.197, 2.602, 23.111], [7.705, 2.552, 26.833], [4.204, 11.578, 25.447], [1.028, 4.696, 21.464], [5.233, 0.664, 13.782], [5.954, 10.466, 25.736], [4.068, 3.566, 23.193], [7.7, 3.805, 25.25], [0.421, 6.288, 17.364], [9.698, 6.228, 21.834], [9.456, 6.654, 27.26], [0.86, 7.424, 21.55], [7.705, 6.331, 25.445], [4.008, 10.053, 21.538], [3.085, 5.678, 16.012], [6.435, 1.423, 14.676], [2.189, 8.495, 16.908], [5.312, 4.151, 18.386], [5.912, 7.658, 23.365], [9.305, 6.141, 19.843], [1.426, 1.584, 13.828], [2.289, 2.306, 20.303], [10.674, 8.655, 18.903], [4.175, 7.25, 21.67], [8.052, 6.746, 15.218], [5.597, 4.908, 23.453], [5.712, 1.774, 19.787], [4.459, 10.122, 17.456], [8.817, 9.461, 12.094], [6.559, 7.448, 15.032], [7.965, 5.922, 16.88], [5.34, 8.056, 18.955], [6.376, 3.362, 19.422], [2.754, 10.11, 17.455], [2.379, 5.078, 19.007], [7.866, 3.203, 18.656], [9.564, 9.935, 18.572], [2.306, 4.001, 20.355], [5.737, 2.245, 15.963], [9.353, 11.148, 19.801], [7.333, 2.626, 13.592], [0.723, 3.709, 23.288], [8.18, 8.894, 18.336], [2.214, 10.41, 19.046], [6.134, 6.772, 19.807], [6.544, 4.352, 20.862], [5.77, 9.513, 19.755]]}, "run_times": ["melt and quench of 2 cells with the learned potential PET-MAD, 64 runs (177 atoms): 2,318 to 9,558 s each on 4 vCPUs (AMD EPYC, Intel Xeon).", "r²SCAN relaxation, 124 runs (177 atoms): 171 to 2,116 s each on 16 vCPUs (AMD EPYC, Intel Xeon).", "HSE06 single point, 3 runs (177 atoms): 938 to 993 s each on 16 vCPUs (AMD EPYC)."]}